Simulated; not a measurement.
{"formula": "C16H16O2S", "space_group": "P-1", "property": "band gap under pressure", "method": {"name": "r²SCAN+rVV10, from cells of slightly less and more volume with the shape and atoms relaxed, at 0 K", "program": "dft", "known_error": "In our tests of r²SCAN on nine mostly stiff crystals without moments, the gap's dE/d ln V was on average 1.0 eV from the measured one and its dE/dP 7 meV per GPa, though a soft crystal's error per GPa can be many times that."}, "notes": ["Its molecules, chains or layers are only weakly bound to one another, so the modulus, and any slope per GPa, is rough.", "The remaining notes are on the crystal's structure and ground state.", "In a crystal of molecules, the gap in r²SCAN+rVV10 was typically 35 to 45% narrower than by G₀W₀ in our tests."], "structure": {"cell": {"a": 7.464, "b": 8.013, "c": 11.378, "alpha": 85.6, "beta": 83.23, "gamma": 71.89}, "sites": [["C", "2i", 0.0401, 0.4417, 0.2149], ["C", "2i", 0.0661, 0.709, 0.0517], ["C", "2i", 0.1128, 0.3067, 0.9075], ["C", "2i", 0.1275, 0.4417, 0.8225], ["C", "2i", 0.2151, 0.4595, 0.1726], ["C", "2i", 0.2299, 0.5946, 0.0912], ["C", "2i", 0.2395, 0.9971, 0.3492], ["C", "2i", 0.237, 0.7051, 0.4436], ["C", "2i", 0.2516, 0.8723, 0.455], ["C", "2i", 0.246, 0.4025, 0.5194], ["C", "2i", 0.2571, 0.5818, 0.5377], ["C", "2i", 0.2781, 0.9176, 0.5656], ["C", "2i", 0.2801, 0.1799, 0.9535], ["C", "2i", 0.2945, 0.7996, 0.6638], ["C", "2i", 0.2893, 0.629, 0.6485], ["C", "2i", 0.307, 0.8654, 0.7815], ["H", "2i", 0.0316, 0.3361, 0.2784], ["H", "2i", 0.0731, 0.8148, -0.0118], ["H", "2i", 0.0937, 1.0476, 0.3258], ["H", "2i", 0.1361, 0.3705, 0.5808], ["H", "2i", 0.168, 0.9525, 0.8141], ["H", "2i", 0.2862, 0.1085, 0.3662], ["H", "2i", 0.2143, 0.6684, 0.3578], ["H", "2i", 0.2136, 0.3947, 0.4294], ["H", "2i", 0.2862, 0.0483, 0.577], ["H", "2i", 0.3416, 0.367, 0.2045], ["H", "2i", 0.3668, 0.6104, 0.0603], ["H", "2i", 0.4053, 0.9431, 0.7733], ["H", "2i", 0.3268, 0.9301, 0.2725], ["H", "2i", 0.3803, 0.3023, 0.5338], ["H", "2i", 0.3685, 0.969, 0.0479], ["H", "2i", 0.3495, 0.7598, 0.8483], ["O", "2i", 0.2453, 0.0575, 0.029], ["O", "2i", 0.4429, 0.1852, 0.9227], ["S", "2i", 0.3486, 0.4628, 0.763]], "relaxed_in": "r²SCAN+rVV10", "starting_structure": "a measured one from the Crystallography Open Database"}, "values": {"gap_slope_with_pressure_meV_per_GPa": -116, "gap_slope_with_log_volume_eV": 1.51, "least_direct_gap_slope_with_log_volume_eV": 1.33, "hydrostatic_bulk_modulus_GPa": 13.0}, "ground_state": {"method": "r²SCAN+rVV10", "program": "dft", "energy_above_hull_meV_per_atom": 130, "band_gap_eV": 2.69, "magnetic_order": "none"}, "notes_on_the_results": {"notes": ["With 2% less and more volume (steps of 0.02 in ln V), and the shape and atoms relaxed, the pressure changes by +0.29 and −0.23 GPa, which is a bulk modulus of 13.0 GPa. Each 1% of volume changes a by 0.34%, b by 0.28% and c by 0.37%, and the angles too.", "The r²SCAN+rVV10 gap changes by −30 meV when squeezed and by +30 meV when stretched, so dE/d ln V is 1.51 eV and dE/dP is −116.3 meV per GPa.", "The least direct gap changes by −27 meV when squeezed and by +27 meV when stretched, so its dE/d ln V is 1.33 eV and its dE/dP is −102.1 meV per GPa.", "The remaining notes are on the crystal's structure and ground state.", "Its volume ends 7% smaller than in the measured structure from which it began. The calculation leaves out thermal and zero-point expansion."]}, "run_times": {"this_property": ["r²SCAN+rVV10 relaxation in a fixed cell, 11 runs (70 atoms, 75 k-points): from 44 s (1 step) to 4.8 min (11 steps) on 16 vCPUs, summing to 30 min.", "r²SCAN+rVV10 single point with band energies, 3 runs (70 atoms, 18 k-points, bands at 39 k-points): 23 to 31 s each on 16 vCPUs (Intel Xeon), summing to 79 s.", "Together these used 8.2 vCPU-hours."]}}